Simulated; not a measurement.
{"formula": "Ba6Pb2NF", "space_group": "Fm-3m", "property": "Bader charges", "method": {"name": "r²SCAN+rVV10, with Bader's analysis of the density", "program": "our DFT code", "known_error": "In our tests on over 100 crystals, our DFT code's and VASP's mean charges of an element differed by 0.01 e in the median, and by about 0.3 e at most, in perchlorates, where our DFT code's match a calculation with all the electrons."}, "notes": ["A Bader charge is not an oxidation state: in a salt it's usually smaller, and in an alloy it also counts how the atoms share the space.", "Our own script averages the atoms' charges, and gives any maximum of the density on a bond between two like atoms of a non-metal or metalloid to those atoms.", "Electrons between the atoms, as in an electride, count as an atom's unless the density has a maximum there.", "The values leave out spin–orbit coupling."], "caution": "The crystal's structure or ground state is in some doubt; see the notes after the results.", "structure": {"cell": {"a": 11.029}, "sites": [["Ba", "24e", 0.2424, 0, 0], ["Pb", "8c", 0.25, 0.25, 0.25], ["N", "4a", 0, 0, 0], ["F", "4b", 0.5, 0.5, 0.5]], "relaxed_in": "r²SCAN+rVV10", "starting_structure": "a calculated one from the Alexandria database"}, "values": {"mean_charges_e": {"Ba": 1.17, "Pb": -2.12, "N": -1.86, "F": -0.9}, "mean_basin_volumes_Å3": {"Ba": 30.2, "Pb": 60.8, "N": 17.9, "F": 14.9}}, "ground_state": {"method": "r²SCAN+rVV10", "program": "our DFT code", "energy_above_hull_meV_per_atom": 0, "magnetic_order": "none"}, "notes_on_the_results": {"notes": ["The remaining notes are on the crystal's structure and ground state.", "The ground state's bands, in r²SCAN+rVV10, touch or overlap only slightly, and that functional can close a real gap."]}, "run_times": {"this_property": ["Our DFT code, r²SCAN+rVV10 single point with Bader charges (10 atoms, 7×7×7 k-mesh): 30 s on 4 vCPUs (Intel Xeon)."]}}